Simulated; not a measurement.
{"material": "amorphous Al₄₁Ta₃₂La₂₇ oxide", "family": "amorphous high-κ oxides", "design": {"base": "Al", "second": "Ta", "second_percent": 32, "third": "La", "third_percent": 27, "fourth": null, "fourth_percent": 0, "nitrogen": 0}, "nominal_atomic_percent": {"Al": 14.54, "La": 9.57, "O": 64.54, "Ta": 11.35}, "method": "The learned potential PET-MAD-S 1.6 cooled 6 melts of about 100 atoms (starting temperature 4000 to 4500 K) at 88 to 99 K/ps, with its pressure corrected to DFT's, to 45% of their starting temperature, and then to 300 K in a few ps. r²SCAN+rVV10 then relaxed each glass's atoms and volume at 0 K. Springs kept the hot anions from pairing. So fast a quench leaves more disorder than a real glass has, and the composition may really crystallise or unmix. VASP then calculated the cells in r²SCAN+rVV10 at one k-point, without spin. A cell counts as relaxed if no force is over 0.15 eV/Å. A learned potential proposes how the ions follow a strain or a field, and directions in which it slides are pinned. That can leave one cell's modulus a fifth too high. The moduli are Voigt's averages, an upper bound. Neighbours are counted within 1.32 times the cation's usual distance to its three nearest anions, and their means are over the cations. The mean bond length averages each kind of bond's median. The formation energy is from the elements' crystals and molecules, whose runs had their own cutoff and k-meshes, with no correction. The electrons' responses are plain r²SCAN's. The spectrum is of independent electrons on a finer mesh, with the empty bands raised by HSE06's shift. Tauc's line is fitted where α is 30,000 to 200,000 per cm, and no gap is given where it ends well below the cells' lowest transitions. The index is at 633 nm, from ε∞ in a finite field, with that spectrum's dispersion.", "check_against_measurements": {"summary": "Against measurements on dense films and bulk glasses of oxides and oxynitrides, this method's mean error, and its root-mean-square error in a change, were: density 1% low and 5% (45 cases); Young's modulus 18% low and 21% (29 cases); index 1% high and 3% (34 cases); dielectric constant κ 3% low and 37% (76 cases); Tauc gap 13% low and 23% (31 cases, and 1 with no value). Over amorphous materials of all sorts, they were 1% high and 2% for 50 bond lengths, and 1% high and 13% for 53 coordination numbers. No formation energy or thermal conductivity was compared.", "properties": {"density": {"bar": "met", "least_change_taken_as_resolved": "12%"}, "Young's modulus": {"bar": "missed, with an error in a change of 21% (23% among films), against a bar of 11% and 64% for predicting no change", "least_change_taken_as_resolved": "26%"}, "refractive index": {"bar": "missed, with an error in a change of 4.1% among films, against a bar of 3.5% and 19% for predicting no change", "least_change_taken_as_resolved": "7%"}, "dielectric constant κ": {"bar": "missed, with an error in a change of 37% (45% among films), against a bar of 15% and 90% for predicting no change", "least_change_taken_as_resolved": "57%"}, "Tauc gap": {"bar": "missed, with an error in a change of 23%, against a bar of 9% and 39% for predicting no change", "least_change_taken_as_resolved": "26%"}, "mean bond length": {"bar": "missed, with an error in a change of 2.7% among films, against a bar of 2% and 22% for predicting no change", "least_change_taken_as_resolved": "4%"}, "mean coordination number": {"bar": "missed, with an error in a change of 13% (15% among films), against a bar of 10% and 69% for predicting no change", "least_change_taken_as_resolved": "17%"}}}, "density_g_per_cm3": {"mean": 5.84, "standard_error": 0.097, "cells": 6}, "youngs_modulus_gpa": {"mean": 87.936, "standard_error": 3.709, "cells": 5}, "refractive_index": {"mean": 1.906, "standard_error": 0.014, "cells": 4}, "static_dielectric_constant": {"mean": 14.706, "standard_error": 0.58, "cells": 4}, "tauc_gap_ev": {"mean": 5.224, "standard_error": 0.038, "cells": 4}, "mean_coordination": {"mean": 5.589, "standard_error": 0.072, "cells": 6}, "mean_bond_length_angstrom": {"mean": 2.102, "standard_error": 0.006, "cells": 6}, "formation_energy_ev_per_atom": {"mean": -3.325, "standard_error": 0.008, "cells": 6}, "reuss_lower_bound_on_youngs_modulus_gpa": 65.929, "neighbours": {"Al": {"O": {"number": 4.318, "median_distance_angstrom": 1.781}}, "La": {"O": {"number": 7.448, "median_distance_angstrom": 2.51}}, "O": {"Al": {"number": 0.977, "median_distance_angstrom": 1.781}, "La": {"number": 1.111, "median_distance_angstrom": 2.51}, "Ta": {"number": 0.987, "median_distance_angstrom": 1.961}}, "Ta": {"O": {"number": 5.647, "median_distance_angstrom": 1.961}}}, "spectrum": {"note": "Near and below the gap it includes the defect states that so fast a quench leaves.", "photon_energy_ev": [4.2, 4.7, 5.2, 5.7, 6.2, 6.7, 7.2, 7.7, 8.2], "epsilon_2": [0.0, 0.0, 0.021, 0.34, 1.207, 2.554, 3.576, 3.835, 3.616]}, "notes_on_the_results": {"remarks": ["Cell 3 gave no elastic constants. They came out unstable, which this method's noise can cause.", "HSE06's highest filled and lowest empty levels at Γ, which may be a defect's, lie 5.07, 5.54, 4.97, 4.95 eV apart in the cells. It puts the six levels on each side of the gap 1.12 eV further apart, on average, than r²SCAN does.", "Tauc's line is fitted to the cells' mean r²SCAN spectrum of independent electrons, raised by that much, where α is 30,000 to 200,000 cm⁻¹. α first reaches 10,000 cm⁻¹ at 5.45 eV and 100,000 cm⁻¹ at 6.05 eV.", "The cells' own indices are 1.879, 1.887, 1.920, 1.939, and those cells' mean density is 5.753 g/cm³."]}, "run_times": ["melt and quench on the learned potential PET-MAD-S 1.6 (with VASP's single points, to correct its pressure), 6 runs (96 to 102 atoms): 5,962 to 8,326 s each on 4 vCPUs (AMD EPYC).", "r²SCAN+rVV10 relaxation in VASP, 6 runs (96 to 102 atoms): 887 to 4,348 s each on 16 vCPUs (AMD EPYC, Intel Xeon).", "r²SCAN response to a field in VASP, 4 runs (101 to 102 atoms): 1,595 to 3,829 s each on 16 vCPUs (AMD EPYC, Intel Xeon).", "r²SCAN+rVV10 force constants in VASP, 4 runs (101 to 102 atoms): 708 to 1,120 s each on 16 vCPUs (AMD EPYC, Intel Xeon).", "r²SCAN+rVV10 elastic constants in VASP, 5 runs (96 to 102 atoms): 1,225 to 3,879 s each on 16 vCPUs (AMD EPYC).", "HSE06 levels in VASP, 4 runs (101 to 102 atoms): 298 to 463 s each on 16 vCPUs (AMD EPYC, Intel Xeon).", "r²SCAN optical spectrum in VASP, 4 runs (101 to 102 atoms): 923 to 1,079 s each on 16 vCPUs (AMD EPYC).", "r²SCAN+rVV10 elastic constants in VASP, with no result: 2,483 s on 16 vCPUs (AMD EPYC)."]}